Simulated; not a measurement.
{"formula": "VS3", "space_group": "P2_1/m", "property": "magnetic moments under pressure", "method": {"name": "r²SCAN+rVV10, from cells of slightly less and more volume with the shape and atoms relaxed, at 0 K", "program": "dft", "known_error": "In our tests of r²SCAN on three strongly magnetic metals, the net moment's fall with pressure was within 12% of the measured one in two of them, but three times too small in YFe₂, and in 29 crystals whose d ln m/d ln V was 1 or more, another meta-GGA found no magnetic order in half, and typically differed by a factor of two in the rest."}, "notes": ["The remaining notes are on the crystal's structure and ground state.", "Without a U, r²SCAN+rVV10 can turn an insulating sulfide or selenide with moments into a metal, as r²SCAN did GaV₄S₈ in our tests, though most such metals had no gap in HSE06 either."], "caution": "Some of these results are doubtful; see the notes after them.", "values": {"log_moment_slope_with_log_volume": null, "hydrostatic_bulk_modulus_GPa": null}, "structure": {"cell": {"a": 9.308, "b": 3.217, "c": 14.478, "beta": 108.67}, "sites": [["V", "2e", 0.1438, 0.25, 0.1162], ["V", "2e", 0.1802, 0.25, 0.7912], ["V", "2e", 0.8003, 0.25, 0.4621], ["S", "2e", 0.0211, 0.25, 0.2455], ["S", "2e", 0.056, 0.25, 0.5909], ["S", "2e", 0.0552, 0.25, 0.9342], ["S", "2e", 0.2559, 0.25, 0.4303], ["S", "2e", 0.4014, 0.25, 0.5701], ["S", "2e", 0.6775, 0.25, 0.0978], ["S", "2e", 0.6753, 0.25, 0.9053], ["S", "2e", 0.6916, 0.25, 0.2796], ["S", "2e", 0.7028, 0.25, 0.7705]], "relaxed_in": "r²SCAN+rVV10", "starting_structure": "a guess, made by putting other elements into another crystal's structure, and relaxing or resizing it with learned potentials"}, "ground_state": {"method": "r²SCAN+rVV10", "program": "dft", "energy_above_hull_meV_per_atom": 88, "magnetic_order": "ferrimagnetic", "kind_of_order_is_decided_in_this_method": false}, "notes_on_the_results": {"notes": ["Under pressure the cell's shape doesn't follow smoothly, so the numbers that follow may be far off, and don't count as results. With 2% less and more volume (steps of 0.02 in ln V), and the shape and atoms relaxed, in the same magnetic order, the pressure changes by +1.00 and −0.55 GPa, which is a bulk modulus of 38.7 GPa. Each 1% of volume changes a by 0.45%, b by 0.21% and c by 0.28%, and the angles too. The integral of the spin density's size, which is 0.11 μB per atom, changes by +15.17% when squeezed and by +38.31% when stretched. Those make no single slope, as where the spin state changes. The squeezed side alone gives a d ln m/d ln V of −7.58 and the stretched side 19.15, and neither counts as a result.", "Its elastic constants didn't settle whether the structure is mechanically stable, and these results are for it with its symmetry kept.", "The remaining notes are on the crystal's structure and ground state.", "Another structure of this formula, one built by analogy with a form of NbS₃, in space group P2_1/m too but with its atoms arranged differently, lies 64 meV per atom below the crystal.", "DFT often gives a metal weak moments that the real one lacks, so this one's may not be real.", "In its magnetic order, a distortion shifts atoms by up to 0.01 Å, which is averaged out in the structure that is given."]}, "run_times": {"this_property": ["r²SCAN+rVV10 relaxation in a fixed cell, 11 runs (48 atoms, 120 k-points, spin-polarised): from 10 min (4 steps) to 24 min (14 steps) on 16 vCPUs, summing to 3.1 h."]}}